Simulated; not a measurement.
{"material": "amorphous Lu₀.₉Hf₀.₁O₀.₉₄N₀.₄ on 4H-SiC", "family": "amorphous insulators on GaN and silicon carbide", "design": {"channel": "4H-SiC", "host": "Lu", "guest": "Hf", "share": 0.1, "nitrogen": 0.3}, "what": "one cell of amorphous Lu₀.₉Hf₀.₁O₀.₉₄N₀.₄", "formula": "Hf4Lu39N17O41", "method": "Quenched from the melt with the learned potential PET-MAD, which also gave the vibrations, and relaxed with its cell in r²SCAN (our DFT code). The gap with vibrations is from one snapshot, so its difference from the gap at rest is noisy. A gap is at Γ. It passes over one filled level for every 20 anions, and up to as many empty ones that are spread over fewer than ten atoms. The optical permittivity is from r²SCAN in VASP.", "check_against_measurements": {"summary": "Barriers for holes were compared with 18 photoemission values from three groups, mostly of simple oxides on GaN. A change of insulator within one group's values was 0.63 eV off, against 1.03 eV for predicting no change, but among the metal oxides alone it was hardly better than predicting no change. Barriers for electrons failed the same check (1.6 eV off, no better than no change), and oxynitrides, the interface's own dipole and the other properties are unchecked.", "properties": {"barrier for holes": {"bar": "missed, with an error in a change of 0.63 eV, where 0.5 was allowed and predicting no change gives 1.03", "least_change_taken_as_resolved": "0.65 eV"}}, "failed": {"barrier for electrons": "an error in a change of 1.63 eV, against a bar of 0.50 and 1.60 for predicting no change"}}, "known_limit": "Against 12 measured cases on GaN and SiC, ten of this method's conduction edges were within about 0.8 eV, as often high as low. MgO's was about 3 eV too low, and that of an oxide of Al and Ti 1.5 eV too high. So a change in the barrier for electrons between insulators was no better than predicting none.", "caveats": ["By our own rule, a cell is partly crystallised if its cations' strongest Bragg peak is over half a perfect crystal's. Glassy ones have 0.15 to 0.4 of it, and some lie between.", "The hybrid's gaps of these glasses can miss those of real films by about 2 eV either way. Silica's is 9.9 eV against a measured 8.9 (Afanas'ev and Stesmans, 2000), and MgO's barriers on GaN are 2.3 eV for holes and 0.1 for electrons, against a measured 1.2 and 2.8 (Supardan and colleagues, 2019)."], "quench_ps": 13.8, "partly_crystallised": false, "density_g_cm3": 9.693, "optical_permittivity_zz": 4.605, "gap_ev": {"r2scan": 2.653, "hse06": 3.446, "dielectric_dependent_pbe0": 3.915, "dielectric_dependent_pbe0_with_vibrations": 3.747}, "cations": {"Hf": {"anions_around": 5.0, "median_bond_angstrom": 2.096}, "Lu": {"anions_around": 6.077, "median_bond_angstrom": 2.263}}, "largest_force_left_ev_angstrom": 0.041, "structure_from_learned_potential": {"lattice_angstrom": [[11.312, 0.0, 0.0], [0.0, 11.312, 0.0], [0.0, 0.0, 11.312]], "sites_fractional": [["O", 0.2008, 0.0101, 0.5191], ["N", 0.9165, 0.6073, 0.2809], ["Lu", 0.6463, 0.0447, 0.4428], ["N", 0.2079, 0.5011, 0.5697], ["Lu", 0.8024, 0.8017, 0.6109], ["Lu", 0.7552, 0.5772, 0.3825], ["N", 0.9083, 0.8717, 0.1241], ["Lu", 0.5352, 0.7612, 0.3774], ["O", 0.656, 0.6764, 0.2577], ["O", 0.2351, 0.6401, 0.8279], ["Lu", 0.1076, 0.8735, 0.7251], ["O", 0.3563, 0.9447, 0.0355], ["Lu", 0.0923, 0.1622, 0.715], ["Lu", 0.5831, 0.378, 0.8991], ["N", 0.9741, 0.7438, 0.8229], ["Lu", 0.2813, 0.7956, 0.9323], ["Lu", 0.6454, 0.2849, 0.1769], ["Lu", 0.0264, 0.7594, 0.2395], ["N", 0.7261, 0.4127, 0.0507], ["Lu", 0.3179, 0.1585, 0.4711], ["O", 0.5147, 0.1437, 0.1312], ["Lu", 0.0638, 0.56, 0.7998], ["Lu", 0.3246, 0.5032, 0.9627], ["Hf", 0.4967, 0.9658, 0.1713], ["O", 0.461, 0.5222, 0.5389], ["O", 0.3941, 0.3331, 0.3566], ["O", 0.1079, 0.9205, 0.3069], ["O", 0.7015, 0.7474, 0.767], ["N", 0.1316, 0.9487, 0.9083], ["N", 0.7236, 0.2211, 0.8219], ["Lu", 0.3376, 0.0671, 0.8851], ["N", 0.3695, 0.8702, 0.27], ["N", 0.6755, 0.7055, 0.5104], ["Lu", 0.0174, 0.9919, 0.4591], ["N", 0.932, 0.1272, 0.3505], ["O", 0.9339, 0.4957, 0.9233], ["O", 0.6942, 0.202, 0.5743], ["O", 0.1821, 0.4, 0.8566], ["O", 0.7405, 0.9728, 0.5927], ["N", 0.6093, 0.9128, 0.0405], ["Lu", 0.315, 0.6501, 0.6525], ["Lu", 0.893, 0.0558, 0.1764], ["Lu", 0.0514, 0.6459, 0.4922], ["Hf", 0.1315, 0.2898, 0.9968], ["N", 0.1451, 0.7562, 0.0797], ["O", 0.4714, 0.719, 0.7482], ["O", 0.7651, 0.1563, 0.08], ["Lu", 0.4616, 0.8911, 0.6618], ["O", 0.9941, 0.3752, 0.3903], ["Lu", 0.6227, 0.0886, 0.9564], ["Lu", 0.3096, 0.7075, 0.1872], ["O", 0.6982, 0.6746, 0.0172], ["O", 0.1875, 0.6747, 0.3491], ["O", 0.9897, 0.009, 0.6622], ["O", 0.0073, 0.22, 0.8726], ["O", 0.2629, 0.1699, 0.0289], ["O", 0.2715, 0.1808, 0.758], ["O", 0.4009, 0.7756, 0.5209], ["Lu", 0.5646, 0.7711, 0.918], ["Lu", 0.3263, 0.5055, 0.4046], ["O", 0.6377, 0.441, 0.293], ["O", 0.243, 0.1552, 0.2854], ["O", 0.6658, 0.2133, 0.352], ["Hf", 0.0158, 0.837, 0.9782], ["N", 0.2198, 0.3992, 0.1143], ["O", 0.9533, 0.8094, 0.4858], ["Lu", 0.5691, 0.5575, 0.141], ["O", 0.4306, 0.456, 0.8103], ["Lu", 0.5489, 0.1643, 0.6966], ["Lu", 0.0724, 0.2516, 0.2649], ["O", 0.0544, 0.1227, 0.1218], ["Lu", 0.8488, 0.2817, 0.962], ["O", 0.4815, 0.0453, 0.5397], ["O", 0.7306, 0.4337, 0.5181], ["Lu", 0.3108, 0.3591, 0.6983], ["Lu", 0.8129, 0.3997, 0.6799], ["O", 0.5343, 0.9967, 0.8016], ["N", 0.9367, 0.2584, 0.6163], ["Lu", 0.8233, 0.1146, 0.6897], ["N", 0.9582, 0.5228, 0.6337], ["Lu", 0.2542, 0.8506, 0.4252], ["O", 0.4886, 0.2074, 0.8796], ["O", 0.4321, 0.6058, 0.2868], ["O", 0.9795, 0.3321, 0.1081], ["O", 0.6903, 0.5005, 0.7829], ["O", 0.3051, 0.8968, 0.7612], ["Lu", 0.8349, 0.2649, 0.4382], ["Lu", 0.8948, 0.497, 0.1182], ["Lu", 0.3572, 0.2778, 0.1669], ["Lu", 0.7281, 0.8143, 0.1561], ["O", 0.1841, 0.257, 0.5632], ["Hf", 0.0591, 0.3858, 0.5509], ["Lu", 0.8059, 0.633, 0.8707], ["O", 0.4777, 0.3987, 0.067], ["N", 0.6257, 0.9231, 0.2963], ["O", 0.4425, 0.2751, 0.5901], ["Lu", 0.593, 0.6081, 0.6538], ["Lu", 0.5626, 0.3563, 0.4573], ["O", 0.1683, 0.7539, 0.5907], ["Lu", 0.2035, 0.0064, 0.1494], ["N", 0.4203, 0.6707, 0.0244]]}, "structure_after_r2scan": {"lattice_angstrom": [[11.404, -0.447, 0.263], [-0.447, 11.419, 0.11], [0.263, 0.11, 11.117]], "sites_fractional": [["O", 0.1758, 0.0059, 0.5531], ["N", 0.9029, 0.6158, 0.2996], ["Lu", 0.6763, 0.0475, 0.4243], ["N", 0.2605, 0.4886, 0.5822], ["Lu", 0.7861, 0.8237, 0.6267], ["Lu", 0.7302, 0.5956, 0.3921], ["N", 0.9041, 0.8936, 0.1249], ["Lu", 0.5236, 0.7705, 0.3781], ["O", 0.6421, 0.6872, 0.2607], ["O", 0.2321, 0.6331, 0.8437], ["Lu", 0.0997, 0.8667, 0.7136], ["O", 0.3568, 0.9443, 0.0285], ["Lu", 0.0919, 0.1387, 0.7035], ["Lu", 0.5853, 0.3774, 0.888], ["N", 0.9728, 0.7298, 0.8428], ["Lu", 0.2747, 0.7915, 0.9349], ["Lu", 0.6546, 0.2848, 0.1659], ["Lu", 0.0085, 0.7781, 0.2479], ["N", 0.7202, 0.4177, 0.0242], ["Lu", 0.3314, 0.161, 0.467], ["O", 0.5163, 0.1473, 0.122], ["Lu", 0.061, 0.553, 0.8212], ["Lu", 0.3267, 0.5034, 0.9604], ["Hf", 0.4914, 0.968, 0.1657], ["O", 0.536, 0.5104, 0.5027], ["O", 0.4257, 0.3144, 0.3471], ["O", 0.1021, 0.9358, 0.3175], ["O", 0.7039, 0.7303, 0.7801], ["N", 0.1308, 0.9587, 0.8891], ["N", 0.7307, 0.2265, 0.8117], ["Lu", 0.3337, 0.0501, 0.8693], ["N", 0.3549, 0.8781, 0.2715], ["N", 0.6573, 0.7328, 0.5224], ["Lu", 0.9991, 0.9883, 0.4653], ["N", 0.8725, 0.0848, 0.3752], ["O", 0.9416, 0.4862, 0.9614], ["O", 0.7085, 0.2183, 0.5629], ["O", 0.1908, 0.4019, 0.8524], ["O", 0.6951, 0.9809, 0.616], ["N", 0.6074, 0.9193, 0.0314], ["Lu", 0.2997, 0.6621, 0.6605], ["Lu", 0.8892, 0.0783, 0.1752], ["Lu", 0.0186, 0.6355, 0.4834], ["Hf", 0.1559, 0.2494, 0.9608], ["N", 0.1363, 0.7818, 0.0883], ["O", 0.4691, 0.7218, 0.7473], ["O", 0.7646, 0.1612, 0.0658], ["Lu", 0.481, 0.8892, 0.6491], ["O", 0.0568, 0.3925, 0.3941], ["Lu", 0.617, 0.0954, 0.9444], ["Lu", 0.2908, 0.7103, 0.2001], ["O", 0.6809, 0.6775, 0.022], ["O", 0.1549, 0.7007, 0.3494], ["O", 0.954, 0.9872, 0.6709], ["O", 0.0055, 0.2121, 0.8689], ["O", 0.2809, 0.1505, 0.0299], ["O", 0.2432, 0.1921, 0.8015], ["O", 0.3863, 0.779, 0.5194], ["Lu", 0.5589, 0.7716, 0.9183], ["Lu", 0.3767, 0.4789, 0.4223], ["O", 0.6614, 0.4507, 0.2694], ["O", 0.2422, 0.162, 0.2884], ["O", 0.6802, 0.2171, 0.3372], ["Hf", 0.0128, 0.8466, 0.9788], ["N", 0.2134, 0.3694, 0.0999], ["O", 0.9397, 0.8039, 0.4984], ["Lu", 0.5578, 0.5636, 0.1425], ["O", 0.4493, 0.4733, 0.8026], ["Lu", 0.5586, 0.1575, 0.68], ["Lu", 0.1032, 0.2869, 0.2399], ["O", 0.0594, 0.1478, 0.116], ["Lu", 0.8524, 0.2924, 0.9463], ["O", 0.4763, 0.0499, 0.5285], ["O", 0.7733, 0.4319, 0.4866], ["Lu", 0.3276, 0.3537, 0.7098], ["Lu", 0.8219, 0.3896, 0.659], ["O", 0.5194, 0.998, 0.8006], ["N", 0.9582, 0.2474, 0.6014], ["Lu", 0.8226, 0.1185, 0.6795], ["N", 0.9873, 0.5025, 0.6445], ["Lu", 0.2377, 0.8542, 0.4372], ["O", 0.4862, 0.2113, 0.857], ["O", 0.4148, 0.6096, 0.2901], ["O", 0.9073, 0.3177, 0.2129], ["O", 0.7047, 0.4924, 0.7618], ["O", 0.3044, 0.8805, 0.7493], ["Lu", 0.8657, 0.2743, 0.4086], ["Lu", 0.8664, 0.486, 0.1552], ["Lu", 0.3667, 0.2678, 0.1556], ["Lu", 0.7196, 0.8282, 0.1493], ["O", 0.2086, 0.2491, 0.5766], ["Hf", 0.0945, 0.3839, 0.5619], ["Lu", 0.7979, 0.61, 0.8893], ["O", 0.4697, 0.4084, 0.0558], ["N", 0.6159, 0.9297, 0.2871], ["O", 0.4558, 0.2757, 0.5896], ["Lu", 0.5857, 0.6044, 0.6689], ["Lu", 0.5987, 0.3407, 0.451], ["O", 0.1487, 0.7342, 0.5933], ["Lu", 0.203, 0.0044, 0.1526], ["N", 0.4063, 0.6747, 0.03]]}, "run_times": ["r²SCAN and HSE06 on the channel's crystal in our DFT code (8 atoms): 8 s on 16 vCPUs (Intel Xeon).", "melt, quench and vibrations of the glass with PET-MAD, 6 runs (101 atoms): 1,568 to 1,692 s each on 4 vCPUs (AMD EPYC).", "r²SCAN relaxation of the glass in our DFT code, 6 runs (101 atoms): 495 to 1,159 s each on 16 vCPUs (AMD EPYC, Intel Xeon).", "levels of the glass in our DFT code, once with HSE06 and twice with dielectric-dependent PBE0, 6 runs (101 atoms): 667 to 1,086 s each on 16 vCPUs (AMD EPYC, Intel Xeon).", "melt and quench of the insulator on the channel with PET-MAD, 10 runs (277 atoms): 819 to 1,585 s each on 16 vCPUs (AMD EPYC, Intel Xeon).", "r²SCAN relaxation of the stack in our DFT code, 10 runs (373 atoms): 244 to 989 s each on 16 vCPUs (AMD EPYC, Intel Xeon)."]}